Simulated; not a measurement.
{"formula": "Pa4PuO10", "space_group": "R-3m", "property": "Bader charges", "method": {"name": "r²SCAN, with Bader's analysis of the density", "program": "our DFT code", "known_error": "In our tests on over 100 crystals, our DFT code's and VASP's mean charges of an element differed by 0.01 e in the median, and by about 0.3 e at most, in perchlorates, where our DFT code's match a calculation with all the electrons."}, "notes": ["Sites are numbered by element in the order of the structure's list, and are given only where an element's atoms differ by 0.05 e or more.", "A Bader charge is not an oxidation state: in a salt it's usually smaller, and in an alloy it also counts how the atoms share the space.", "Our own script averages the atoms' charges, and gives any maximum of the density on a bond between two like atoms of a non-metal or metalloid to those atoms.", "Electrons between the atoms, as in an electride, count as an atom's unless the density has a maximum there.", "The values leave out spin–orbit coupling.", "The remaining notes are on the crystal's structure and ground state.", "Few compounds of Pa have been made, so a missing competing phase is likelier than usual.", "A partly filled 5f shell has several states in r²SCAN, and a calculation can end in one that is up to 0.1 eV per atom above the lowest, with another gap and another ranking of the magnetic orders.", "The ground state's moments on protactinium and plutonium are the spins alone, without the orbital moments that spin–orbit coupling brings. The real moments on protactinium and plutonium, and their order, may be quite different, or they may vanish.", "r²SCAN can give a metal moments that are too large, or that the real one lacks, and can choose the wrong order."], "caution": "The crystal's structure or ground state is in some doubt; see the notes after the results.", "structure": {"cell": {"a": 3.875, "c": 47.133}, "sites": [["Pa", "6c", 0, 0, 0.2001], ["Pa", "6c", 0, 0, 0.3993], ["Pu", "3a", 0, 0, 0], ["O", "6c", 0, 0, 0.0529], ["O", "6c", 0, 0, 0.1501], ["O", "6c", 0, 0, 0.2493], ["O", "6c", 0, 0, 0.353], ["O", "6c", 0, 0, 0.4503]], "relaxed_in": "r²SCAN", "starting_structure": "a calculated one from the Alexandria database"}, "values": {"mean_charges_e": {"Pa": 2.77, "Pu": 2.15, "O": -1.32}, "charges_of_unlike_sites_e": {"Pa1": 2.72, "Pa2": 2.81}, "mean_basin_volumes_Å3": {"Pa": 16.0, "Pu": 17.1, "O": 12.3}}, "ground_state": {"method": "r²SCAN", "program": "our DFT code", "energy_above_hull_meV_per_atom": 12, "magnetic_order": "ferromagnetic", "kind_of_order_is_decided_in_this_method": false}, "notes_on_the_results": {"notes": ["The remaining notes are on the crystal's structure and ground state.", "The magnetic order is undecided, since a further order might lie lower by a rougher run, and the search that included it couldn't be completed.", "A distortion to a lower symmetry strains the crystal by up to 0.3% and shifts atoms by up to 0.02 Å, which is averaged out in the structure that is given.", "r²SCAN puts the filled 5f levels of protactinium and plutonium too high and the empty ones too low, which can close a gap, and then makes its magnetic order unreliable. Such salts are usually insulators, so the real crystal may well have a gap.", "Spin–orbit coupling takes the ground state's density of states at the Fermi level from 0.43 to 0.73 per eV per atom. So large a change may come from a sharp peak, and is then unreliable."]}, "run_times": {"this_property": ["Our DFT code, r²SCAN single point with Bader charges (15 atoms, 507 k-points, spin-polarised): 4.2 min on 16 vCPUs (Intel Xeon)."]}}